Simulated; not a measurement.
{"formula": "Co6Pt12Cu", "space_group": "R-3", "property": "orbital make-up of the electronic states", "method": {"name": "r²SCAN, with Löwdin's projections of the states", "program": "our DFT code", "known_error": "In our tests on 61 crystals, our DFT code and VASP agreed within 0.05 eV on a centre and 1 point on a share nine times in ten, but another choice of orbitals often changes a share by 10 to 60% of itself, and typically moves a centre by 0.1 eV, or by 0.3 for an early metal's d and 0.7 for a metal's p."}, "notes": ["Our DFT code projects the states on free atoms' orbitals, made orthogonal by Löwdin's method, and our own script averages over energy, so counts and shares are approximate.", "A shell's centre is the mean energy of the middle 80% of its filled states, over all its element's atoms, and its marks are the means around their 10% and 90% points. Its count includes its share of the bonds, so a formally empty shell has one too.", "Energies are from the Fermi level, and states are counted down to −12 eV. A shell may have gaps between its marks, so its centre is a mean and needn't be a level. Weight in a distant band can pull a mark far out, and the centre too.", "Densities of states are of both spins, and are converged to about 5%, except beside narrow peaks and in dips. Those at the Fermi level are averaged over about 0.1 eV, so beside a steep edge they take in its tail.", "The rest of the states lies in shells that aren't named, such as most elements' outer s, or in no orbital, as between the atoms. Most metals' empty p shells aren't projected on, so their neighbours' counts and shares take in part of that weight.", "These states are calculated without spin–orbit coupling, which would split Pt 5d.", "The remaining notes are on the crystal's structure and ground state.", "r²SCAN puts the magnetic metals Cr, Fe and Co too low in energy beside many of their compounds, so one that has been made can seem unstable, most of all where that element is among its competing phases.", "r²SCAN can give a metal moments that are too large, or that the real one lacks, and can choose the wrong order."], "values": {"filled_shells": {"Co 3d": {"electrons_per_atom": 7.6, "centre_eV": -2.77, "lower_mark_eV": -5.1, "upper_mark_eV": -0.6}, "Pt 5d": {"electrons_per_atom": 9.0, "centre_eV": -3.62, "lower_mark_eV": -6.1, "upper_mark_eV": -1.0}, "Cu 3d": {"electrons_per_atom": 9.7, "centre_eV": -2.52, "lower_mark_eV": -4.3, "upper_mark_eV": -1.2}}, "states_at_the_fermi_level_per_eV_per_atom": 0.77, "mean_states_per_eV_per_atom_in_ranges_from_the_fermi_level": {"−1.5 to 0 eV": 1.22, "−0.3 to 0 eV": 0.86, "0 to 0.3 eV": 0.74, "0 to 1.5 eV": 0.77}, "shares_at_the_fermi_level_percent": {"Pt 5d": 50, "Co 3d": 37, "Cu 3d": 1, "the rest": 12}, "states_at_the_fermi_level_per_eV_per_atom_of_its_element": {"Co 3d": 0.91, "Pt 5d": 0.61, "Cu 3d": 0.22}}, "structure": {"cell": {"a": 11.791, "c": 6.626}, "sites": [["Co", "18f", 0.0343, 0.2838, 0.3327], ["Pt", "18f", 0.0124, 0.1413, 0.6638], ["Pt", "18f", 0.0663, 0.5587, 0.6702], ["Cu", "3a", 0, 0, 0]], "relaxed_in": "r²SCAN", "starting_structure": "a calculated one from the Alexandria database"}, "ground_state": {"method": "r²SCAN", "program": "our DFT code", "energy_above_hull_meV_per_atom": 53, "magnetic_order": "ferromagnetic"}, "notes_on_the_results": {"notes": ["Within 1.5 eV of the Fermi level the density of states, per eV and atom and averaged over about 0.1 eV, is highest (1.55) at −1.45 eV. Within 1.5 eV of the Fermi level it is lowest (0.40) at the upper end of that range."]}, "run_times": {"this_property": ["Our DFT code, r²SCAN single point with density of states (19 atoms, 7×7×7 k-mesh, 12×12×12 k-mesh for the density of states, spin-polarised): 2.7 min on 16 vCPUs (AMD EPYC)."]}}